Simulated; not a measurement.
{"formula": "CoSb2", "space_group": "Pnnm", "property": "plasma frequency and Fermi velocity", "method": {"name": "r²SCAN", "program": "The DFT code and BoltzTraP2 26.3.1", "known_error": "In our tests on 28 metals, its plasma frequencies missed the measured ones by 13% in the median and were mostly too high, most of all in the magnets Fe and FeSn, at 1.7 and 2.6 times the measured."}, "notes": ["BoltzTraP2 interpolated the bands from 288 irreducible k-points. The sums over the Fermi surface are at 300 K, without spin–orbit coupling. The plasma frequency is Drude's, unscreened. All electrons are taken to have one mean free path λ, which isn't calculated. Correlations that make electrons heavier are left out.", "The remaining notes are on the crystal's structure and ground state.", "A real form can lie above another if it is made at high pressure or temperature. DFT can also misrank two forms, as r²SCAN puts rutile above anatase, and hcp Co above bcc.", "r²SCAN puts the magnetic metals Cr, Fe and Co too low in energy beside many of their compounds, so one that has been made can seem unstable, most of all where that element is among its competing phases."], "caution": "The crystal's structure or ground state is in some doubt; see the notes after the results.", "structure": {"cell": {"a": 5.576, "b": 6.386, "c": 3.39}, "sites": [["Co", "2a", 0, 0, 0], ["Sb", "4g", 0.2005, 0.3581, 0]], "relaxed_in": "r²SCAN", "starting_structure": "a calculated one from the Materials Project"}, "values": {"plasma_frequency_eV": 3.07, "rms_fermi_velocity_1e5_m_per_s": 5.02, "resistivity_times_mean_free_path_1e-16_ohm_m2": 26.7, "lowest_plasma_frequency_eV": 2.07, "highest_plasma_frequency_eV": 4.37, "resistivity_times_mean_free_path_along_best_axis_1e-16_ohm_m2": 13.4, "resistivity_times_mean_free_path_along_worst_axis_1e-16_ohm_m2": 56.1}, "ground_state": {"method": "r²SCAN", "program": "dft", "energy_above_hull_meV_per_atom": 46, "magnetic_order": "none"}, "notes_on_the_results": {"notes": ["The plasma frequency is 4.37 eV along c, 2.20 along a and 2.07 along b, with a root mean square of 3.07.", "The resistivity times λ is 13.4 × 10⁻¹⁶ Ω m² along c, 50.5 along a and 56.1 along b, with a harmonic mean of 26.7.", "The remaining notes are on the crystal's structure and ground state.", "Another structure of this formula, one from the Materials Project in space group P2_1/c, lies 10 meV per atom below the crystal."]}, "run_times": {"this_property": ["r²SCAN single point with band energies (6 atoms, 360 k-points, bands at 112 k-points): 19 s on 4 vCPUs (AMD EPYC).", "r²SCAN single point with band energies, 2 runs (6 atoms, 360 k-points): 8 s (bands at 288 k-points) and 16 s (bands at 320 k-points) on 16 vCPUs (AMD EPYC).", "BoltzTraP2, band interpolation and Boltzmann transport, 2 runs (6 atoms): 2 s (3 bands, 112 irreducible k-points) and 3 s (5 bands, 288 irreducible k-points) on 4 vCPUs (AMD EPYC).", "Together these used 8.0 vCPU-minutes."]}}